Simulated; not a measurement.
{"formula": "Rb2AgCl3F", "space_group": "Immm", "property": "magnetic ground state among collinear orders", "method": {"name": "r²SCAN+rVV10", "program": "dft", "known_error": "On oxides and halides that come out as metals without a U in our tests, it told rightly whether a magnet has a net moment or is an antiferromagnet in 25 of 44, and gave moments to 32 of 38 that have no magnetic order. Its competing phases and elements may have used any of our builds. Put on one zero, their energies agreed within 0.13 meV per atom in nine of ten, but about one magnetic run in fifty ended in another state."}, "notes": ["The moments are spins alone, and a site's is that within a sphere whose radius is about 0.4 of its atom's shortest bond.", "A label such as Cl2 counts that element's sites, in the structure's order.", "Without a U, r²SCAN+rVV10 can turn an insulating oxide or halide with moments into a metal.", "r²SCAN+rVV10 can give a metal moments that are too large, or that the real one lacks, and can choose the wrong order."], "caution": "Some of these results are doubtful; see the notes after them.", "values": {"magnetic_order": "antiferromagnetic", "kind_of_order_is_decided_in_this_method": false, "net_moment_μB_per_formula_unit": 0.0, "site_moments_μB": {"Ag": [0.14, -0.14], "Cl2": [0.04, -0.04], "F": [0.08, -0.08]}, "list_of_orders": [{"order": "the ground state's order (spins opposed in all of the Ag–Ag pairs at 8.84 Å)", "energy_meV_per_magnetic_atom": -17.8}, {"order": "parallel spins (0.3 μB on Ag)", "energy_meV_per_magnetic_atom": -17.7}, {"order": "no moments", "energy_meV_per_magnetic_atom": 0}]}, "structure": {"cell": {"a": 4.487, "b": 4.938, "c": 16.336}, "sites": [["Rb", "4i", 0, 0, 0.3594], ["Ag", "2a", 0, 0, 0], ["Cl", "2d", 0.5, 0, 0.5], ["Cl", "4i", 0, 0, 0.1594], ["F", "2b", 0, 0.5, 0.5]], "relaxed_in": "r²SCAN+rVV10", "starting_structure": "a calculated one from the Alexandria database"}, "ground_state": {"method": "r²SCAN+rVV10", "program": "dft", "energy_above_hull_meV_per_atom": 37}, "notes_on_the_results": {"notes": ["By their coarse meshes of k-points, the list's energies can be several meV off.", "The magnetic order is undecided, since the lowest states are too close to rank with confidence. The values are for one of them. Spins are parallel out to 6.67 Å, and opposed in all of the Ag–Ag pairs at 8.82 Å and in none at 8.97 Å. The spins form alternating (001) layers, 8.2 Å apart. The pairs that Cl or F bridges at over 140° are Ag–F–Ag at 4.49 Å (180°), all parallel; and Ag–Cl–Ag at 4.94 Å (180°), all parallel.", "This is the lowest state found from six collinear starts. The list's distances and energies, per Ag, are from rougher runs with fewer k-points, on the structure relaxed from parallel spins. With the two compared states relaxed and with the full k-points, this state lies 3.0 meV per Ag below the state without moments."]}}